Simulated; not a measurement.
{"formula": "ScAl7N8", "space_group": "Cm", "property": "a dopant's or impurity's charge states, levels and formation energy", "of": {"defect": "Zn on Sc's site"}, "series": ["Guests on Sc's site in ScAl7N8 (Cm)", "Zn on Sc's site in different crystals"], "results": {"r²SCAN": {"method": {"name": "r²SCAN supercell at one k-point, searched from several starting structures in PBEsol, corrected for its size, and set against HSE06's band edges, with the energies of the states that are stable or nearly so from a larger supercell of 128 atoms", "program": "VASP 6.6.1 for the supercells and the alignment of the band edges, and our DFT code for the host's permittivities, gap in HSE06 and competing phases, with our own scripts for the search, the relaxations and the size correction", "known_error": "As it's run here, 23 levels of single acceptors were 0.20 eV from measured ones on average, or 48% of their mean depth, and mostly too deep. It gave no value for 1 more, which may be the harder ones. The tests of the method as it's run here weren't blind: the calculation, and our rules for which values count, were refined after results on those cases had been seen, though nothing was fitted to them. With earlier builds and no larger supercell, a blind test missed our pass mark on 15 acceptors, whose depths were 0.20 eV from measured ones on average (75% of the mean depth), and mostly too large. Localised holes have come out as much as 0.8 eV too deep, which for Zn in Ga₂O₃ was 108% of the measured depth. Formation energies were checked only for 8 interstitial 3d metals in Si, and were 0.43 eV (16%) from measured ones on average, and mostly too low.", "formation_energies": "They are VASP's, all raised by 0.07 eV, which is our DFT code's difference from it on single points at a charge of −1, each with its own elements. That is because VASP's PAW files here are lighter."}, "values": {"host_band_gap_in_HSE06_eV": 5.35, "stable_charges": [0, -1], "further_charges_may_be_stable": true, "transition_levels": [{"charges": "0/-1", "rests_on": "the carrier's orbital in the distorted cell without it, which avoids self-interaction", "above_valence_band_eV": 1.45, "below_conduction_band_eV": 3.89, "kind": "hole localised at the defect"}], "formation_energy_with_fermi_level_at_valence_band_top_eV": {"+3": 1.56, "+2": 1.67, "0": 1.22, "-1": 2.68, "-2": 8.64}, "formation_energy_with_fermi_level_in_mid_gap_eV": 0.0, "growth_for_these_energies": {"favours_the_defect": "most", "chemical_potentials_from_elements_at_0_K_eV": {"Zn": 0.0, "Sc": -3.33}, "in_equilibrium_with": ["the phases into which the crystal would decompose, in its place", "N₂ gas at 1000 K and 1 bar", "elemental Zn", "solid ScN from the Materials Project"]}, "unpaired_electrons": {"0": 1, "-1": 0}, "capture_of_a_carrier": {"charge_before": 0, "captures": "electron", "zero_phonon_line_eV": 3.89, "relaxation_energy_eV": 0.58, "mean_phonon_energy_meV": 75, "huang_rhys_factor": 7.7, "classical_barrier_to_nonradiative_capture_eV": 4.72, "emission_peak_if_radiative_eV": 3.31, "emission_width_at_300_K_eV": 0.52}}, "bader_charges": {"method": "Bader's partition of r²SCAN's density in our DFT code, on VASP's structures and spins, in units of e. They are usually much smaller than formal charges.", "by_the_cell's_charge": {"−1": {"guest": 1.08, "atom_that_it_replaces": 1.87, "nearest_neighbours": [{"element": "N", "count": 4, "mean_charge": -2.34, "in_the_perfect_crystal": -2.34}]}}}, "second_code": {"method": "Our DFT code repeated the stable states in r²SCAN as single points on VASP's structures and spins, with its own PAW files and its own energies of the elements. It then searched each for a lower electronic state, with the spin free and the atoms held. The structures, the band edges, any change in a larger supercell and any hydrogen-like estimate are taken from the first calculation, so those aren't checked. For a localised carrier only the closed shell at its structure was repeated, since its energy is taken from that.", "levels_above_valence_band": {"(0/−1)": {"VASP_eV": 1.45, "dft_eV": 1.44, "difference_as_percent_of_the_gap": -0.3}}, "formation_energy_from_the_elements_in_mid_gap": {"VASP_eV": 3.27, "dft_eV": 3.33, "difference_as_percent": 2.0}, "search_by_charge": {"−1": "It found no state more than 0.05 eV lower."}}}, "HSE06": {"method": {"name": "HSE06 supercell at one k-point, with the atoms relaxed from where r²SCAN left them after a search in PBEsol, and corrected for its size, with r²SCAN's changes of energy in a larger supercell of 128 atoms", "program": "Our DFT code, after the semilocal runs in VASP 6.6.1, with our own scripts for the search, the relaxations and the size correction", "known_error": "As it's run here, 22 levels of single acceptors were 0.12 eV from measured ones on average, or 29% of their mean depth. It gave no value for 2 more, which may be the harder ones. The tests of the method as it's run here weren't blind: the calculation, and our rules for which values count, were refined after results on those cases had been seen, though nothing was fitted to them. It usually binds a localised hole less deeply than the study in r²SCAN does."}, "values": {"host_band_gap_eV": 5.35, "stable_charges": [0, -1], "further_charges_may_be_stable": true, "transition_levels": [{"charges": "0/-1", "above_valence_band_eV": 1.1, "below_conduction_band_eV": 4.24}], "capture_of_a_carrier": {"charge_before": 0, "captures": "electron", "zero_phonon_line_eV": 4.24, "relaxation_energy_eV": 0.68, "mean_phonon_energy_meV": 72, "huang_rhys_factor": 9.4, "classical_barrier_to_nonradiative_capture_eV": 4.7, "emission_peak_if_radiative_eV": 3.57, "emission_width_at_300_K_eV": 0.55}}}, "DD-RSH-CAM": {"method": {"name": "DD-RSH-CAM supercell at one k-point, with the atoms relaxed from where r²SCAN left them after a search in PBEsol, and corrected for its size, with r²SCAN's changes of energy in a larger supercell of 128 atoms", "program": "Our DFT code, after the semilocal runs in VASP 6.6.1, with our own scripts for the search, the relaxations and the size correction", "known_error": "As it's run here, 20 levels of single acceptors were 0.53 eV from measured ones on average, or 122% of their mean depth, and mostly too deep. We count that as a miss. It gave no value for 4 more, which may be the harder ones. The tests of the method as it's run here weren't blind: the calculation, and our rules for which values count, were refined after results on those cases had been seen, though nothing was fitted to them. Localised holes have come out over 1 eV too deep, which for Li in MgO is over 150% of the measured depth."}, "values": {"host_band_gap_eV": 6.0, "stable_charges": [0, -1], "further_charges_may_be_stable": true, "transition_levels": [{"charges": "0/-1", "above_valence_band_eV": 1.66, "below_conduction_band_eV": 4.35}], "capture_of_a_carrier": {"charge_before": 0, "captures": "electron", "zero_phonon_line_eV": 4.35, "relaxation_energy_eV": 0.84, "mean_phonon_energy_meV": 69, "huang_rhys_factor": 12.2, "classical_barrier_to_nonradiative_capture_eV": 3.64, "emission_peak_if_radiative_eV": 3.5, "emission_width_at_300_K_eV": 0.61}}}}, "agreement": "The functionals r²SCAN, HSE06 and DD-RSH-CAM agree that this defect can turn negative (an acceptor level), and that it is stable at a charge of 0 and −1. A level counts here however deep it is, and needn't dope the crystal. Further charges may be stable in each. The one level that can be compared is (0/−1): r²SCAN, HSE06 and DD-RSH-CAM put it 27%, 21% and 28% of the way up their gaps, and differ by 7% of the gap. These results aren't independent: the hybrids start from r²SCAN's structures and spins, or from each other's, and try no other charge, and r²SCAN takes HSE06's band edges.", "formation_energy_from_the_elements_in_mid_gap": {"about": "The guest comes from its element at 0 K, and any atom that it replaces returns to its own, so no compound limits their chemical potentials. The Fermi level is in the middle of HSE06's gap, and each method has its own lowest charge there. The elements have r²SCAN's structures and magnetic orders in each method, but for weak moments and moves worth under 0.05 eV, and any change that r²SCAN found in a larger supercell is added in each. Unless it's noted otherwise, the r²SCAN and rev-vdW-DF2 values are VASP's, shifted by our DFT code's difference from it on single points in r²SCAN. The HSE06 value comes from the same code and supercells as its levels, with no dispersion forces. The rev-vdW-DF2 value comes from single points in VASP on r²SCAN's structures and spins, at each charge within 0.5 eV of the lowest in r²SCAN. HSE06's and rev-vdW-DF2's formation energies haven't been checked against measurements. HSE06's value rests on elemental Sc, and a hybrid is poorly suited to a metal with partly filled d bands.", "r²SCAN": {"program": "VASP, shifted towards our DFT code", "charge": -1, "energy_eV": 3.33}, "HSE06": {"program": "our DFT code", "charge": -1, "energy_eV": 3.38, "by_charge_with_fermi_level_at_valence_band_top_eV": {"0": 4.95, "−1": 6.05}}, "rev-vdW-DF2": {"program": "VASP, shifted towards our DFT code", "charge": -1, "energy_eV": 3.2}, "agreement": {"on_the_sign": "they agree", "spread_eV": 0.18, "spread_as_percent_of_the_mean_size": 5}}, "explaining_quantities": {"about": "These are for the first supercell, and the charges that came out stable, except those whose energy is only an estimate. Each functional relaxes from the last one's structure, and stops once it's predicted to gain under 8 meV more (16 in r²SCAN, after its first step), so distances may be a few hundredths of an Å off its own minimum, or still the last one's. One k-point can split bonds that should be equal, by as much as 6% for a soft centre in a narrow gap, and so a splitting of that size doesn't show a real distortion. A guest's move off its site may be false too. Orbitals are Kohn–Sham ones at the supercell's one k-point, which misses the band edges, and count from that functional's own valence-band top with no correction for the cell's charge, so they aren't transition levels. The nearest atoms needn't all be bonded.", "host_band_edges_on_r²SCAN's_structure_with_the_mean_potentials_aligned": {"r²SCAN": {"valence_band_top_eV": 0.0, "conduction_band_bottom_eV": 4.67}, "HSE06": {"valence_band_top_eV": -0.62, "conduction_band_bottom_eV": 4.72}}, "host_static_permittivity_in_r²SCAN_principal_values": [8.4, 8.5, 10.1], "r²SCAN": {"moments_and_shares": "within VASP's atomic spheres", "nearest_atoms_of_the_replaced_atom_Å": {"N": [2.03, 2.03, 2.04, 2.07]}, "by_charge": {"0": {"nearest_atoms_Å": {"N": [1.96, 1.96, 1.97, 2.09]}, "guest_off_its_site_Å": 0.02, "largest_move_of_a_host_atom_Å": 0.07, "percent_of_the_trapped_carrier_on_the_guest": 20}, "-1": {"no_atom_moved_in_this_functional": true, "nearest_atoms_Å": {"N": [2.0, 2.0, 2.01, 2.03]}, "guest_off_its_site_Å": 0.07, "largest_move_of_a_host_atom_Å": 0.05, "the_cell's_moment_μB": 0, "highest_filled_orbital": {"eV": 0.56, "percent_on_the_guest": 19}, "lowest_empty_orbital": {"eV": 5.32, "percent_on_the_guest": 0}}}}, "HSE06": {"moments_and_shares": "Hirshfeld's and Voronoi's, in our DFT code", "nearest_atoms_of_the_replaced_atom_Å": {"N": [2.02, 2.02, 2.03, 2.07]}, "by_charge": {"+1": {"is_settled": false, "nearest_atoms_Å": {"N": [1.9, 2.01, 2.02, 2.07]}, "guest_off_its_site_Å": 0.09, "largest_move_of_a_host_atom_Å": 0.06, "the_cell's_moment_μB": 2, "moment_on_the_guest_μB": 0.17, "highest_filled_orbital": {"eV": -0.01, "percent_on_the_guest": 8}, "lowest_empty_orbital": {"eV": 1.12, "percent_on_the_guest": 10}}, "0": {"nearest_atoms_Å": {"N": [1.96, 1.96, 1.96, 2.19]}, "guest_off_its_site_Å": 0.06, "largest_move_of_a_host_atom_Å": 0.07, "the_cell's_moment_μB": 1, "moment_on_the_guest_μB": 0.07, "highest_filled_orbital": {"eV": 0.22, "percent_on_the_guest": 9}, "lowest_empty_orbital": {"eV": 1.56, "percent_on_the_guest": 9}}, "-1": {"no_atom_moved_in_this_functional": true, "nearest_atoms_Å": {"N": [2.0, 2.0, 2.0, 2.02]}, "guest_off_its_site_Å": 0.07, "largest_move_of_a_host_atom_Å": 0.05, "the_cell's_moment_μB": 0, "highest_filled_orbital": {"eV": 0.49, "percent_on_the_guest": 9}, "lowest_empty_orbital": {"eV": 6.21, "percent_on_the_guest": 0}}}}, "DD-RSH-CAM": {"moments_and_shares": "Hirshfeld's and Voronoi's, in our DFT code", "nearest_atoms_of_the_replaced_atom_Å": {"N": [2.02, 2.02, 2.03, 2.07]}, "by_charge": {"+3": {"is_settled": false, "nearest_atoms_Å": {"N": [1.85, 1.88, 2.22, 2.22]}, "guest_off_its_site_Å": 0.46, "largest_move_of_a_host_atom_Å": 1.17, "the_cell's_moment_μB": 0, "highest_filled_orbital": {"eV": -0.02, "percent_on_the_guest": 0}, "lowest_empty_orbital": {"eV": 2.98, "percent_on_the_guest": 9}}, "+1": {"is_settled": false, "nearest_atoms_Å": {"N": [1.91, 2.04, 2.05, 2.12]}, "guest_off_its_site_Å": 0.12, "largest_move_of_a_host_atom_Å": 0.06, "the_cell's_moment_μB": 2, "moment_on_the_guest_μB": 0.12, "highest_filled_orbital": {"eV": 0.08, "percent_on_the_guest": 9}, "lowest_empty_orbital": {"eV": 2.19, "percent_on_the_guest": 9}}, "0": {"nearest_atoms_Å": {"N": [1.95, 1.96, 1.96, 2.28]}, "guest_off_its_site_Å": 0.13, "largest_move_of_a_host_atom_Å": 0.09, "the_cell's_moment_μB": 1, "moment_on_the_guest_μB": 0.05, "highest_filled_orbital": {"eV": 0.17, "percent_on_the_guest": 7}, "lowest_empty_orbital": {"eV": 2.79, "percent_on_the_guest": 8}}, "-1": {"nearest_atoms_Å": {"N": [2.01, 2.01, 2.02, 2.04]}, "guest_off_its_site_Å": 0.06, "largest_move_of_a_host_atom_Å": 0.05, "the_cell's_moment_μB": 0, "highest_filled_orbital": {"eV": 0.42, "percent_on_the_guest": 6}, "lowest_empty_orbital": {"eV": 7.08, "percent_on_the_guest": 1}}}}}, "structure": {"host": {"relaxed_in": "r²SCAN", "relaxed_by": "our DFT code", "cell": {"a": 10.037, "b": 6.322, "c": 7.426, "beta": 132.42}, "sites": [["Sc", "2a", 0, 0, 0], ["Al", "2a", 0.0914, 0, 0.6677], ["Al", "2a", 0.5068, 0, 0.0055], ["Al", "2a", 0.5827, 0, 0.6645], ["Al", "4b", 0.2545, 0.253, 0.5017], ["Al", "4b", 0.3413, 0.2476, 0.1728], ["N", "2a", 0.2063, 0, 1.0004], ["N", "2a", 0.2828, 0, 0.6684], ["N", "2a", 0.7005, 0, 0.0034], ["N", "2a", 0.7621, 0, 0.6476], ["N", "4b", 0.0329, 0.2643, 0.1804], ["N", "4b", 0.4455, 0.2523, 0.5034]], "starting_structure": "an ordered model of a disordered alloy, made by putting other elements into a structure from the Materials Project or the Crystallography Open Database and relaxing it with the learned potential PET-OMat"}, "defect_in_r²SCAN": {"supercell_vectors_Å": [[-5.012, 6.322, 5.48], [5.012, 6.322, -5.48], [-5.026, 6.322, -5.484]], "the_16_nearest_atoms_from_the_guest_by_charge_Å": {"0": [["N", -0.51, 1.63, 0.97], ["N", -0.51, -1.63, 0.97], ["N", -0.57, 0.0, -1.88], ["N", 2.09, 0.0, 0.01], ["Al", -2.4, -1.57, 0.93], ["Al", -2.4, 1.57, 0.93], ["N", -3.04, 0.0, 0.02], ["Al", -2.46, 0.0, -1.81], ["Al", 0.05, -1.56, -2.7], ["Al", 0.05, 1.56, -2.7], ["Al", 0.06, -3.14, 0.02], ["Al", 0.06, 3.14, 0.02], ["Al", 2.53, 1.6, 0.97], ["Al", 2.53, -1.6, 0.97], ["Al", 2.57, 0.0, -1.85], ["Al", 0.05, -1.58, 2.74]], "-1": [["N", -0.63, 1.63, 0.97], ["N", -0.63, -1.63, 0.97], ["N", -0.69, 0.0, -1.88], ["N", 2.03, 0.0, 0.0], ["Al", 2.47, 1.55, 0.94], ["Al", 2.47, -1.55, 0.94], ["Al", 2.49, 0.0, -1.8], ["Al", -2.5, -1.56, 0.93], ["Al", -2.5, 1.56, 0.93], ["Al", -0.04, -1.54, -2.69], ["Al", -0.04, 1.54, -2.69], ["Al", -0.04, -3.12, 0.03], ["Al", -0.04, 3.12, 0.03], ["Al", -2.55, 0.0, -1.8], ["Al", -0.04, 1.58, 2.72], ["Al", -0.04, -1.58, 2.72]]}}}, "notes": {"on all the methods": ["Charges from +3 to −3 were calculated, in a supercell of 64 atoms whose images lie 9.8 Å apart. There, at one mean-value k-point, away from Γ, VASP relaxed 71 defect structures with PBEsol, and then, with r²SCAN, the best at each charge that the defect held. A relaxation stops, often at its first step in the second functional, once it is predicted to gain under 4 meV more in the first or 8 meV in the second (16 after its first step), and that gain is counted. One that runs out of steps may have up to 50 meV left. The size correction (after Kumagai and Oba) uses a static permittivity of 8.4 to 10.1 by axis. Of the structures in PBEsol, 32 began from random distortions, at charges of +3, +2, 0 and −1, and 22 of these came to no usable end. Where PBEsol left other forms near the best there, the lowest few were relaxed in r²SCAN too. That stage found no clearly lower state that is counted.", "Only the nearest neighbours are listed, so longer bonds may be left out.", "Every value leaves out spin–orbit coupling, which in r²SCAN hardly changes the host's gap.", "The host was relaxed with its symmetry kept. On a coarser k-mesh that both codes took, VASP's gap with the supercell's PAW files differs from our DFT code's in HSE06 by −0.011 eV (−0.2%), and in DD-RSH-CAM by −0.051 eV (−0.8%). The conduction-band bottom is set by our DFT code's gap, so depths below it from VASP's cells would change by as much against VASP's own.", "DD-RSH-CAM's share of exact exchange comes from the electronic permittivity in r²SCAN, and wasn't made self-consistent. Fitted to the screening in the random-phase approximation on r²SCAN's bands, its inverse range is 1.42 Å⁻¹.", "The search can still miss a lower structure. In 91 settled defects of a random sample, twelve further random starting structures at each charge that they held lowered the least energy at some Fermi level by over 0.1 eV in 11, in r²SCAN's first supercell. The median of those falls was 0.4 eV (17% of the gap), and the largest 1.9 eV. Counting unstable charges too, 27 of 424 states fell by over 0.1 eV. This record's values include no such further random structures.", "To scale any error here, 0.1 eV is 1.9% of this crystal's gap in HSE06. The tests and other runs of ours that the methods' notes cite mostly used earlier builds of the programs."], "on r²SCAN": ["Aligned by the mean electrostatic potential, HSE06's valence-band top lies 0.62 eV below r²SCAN's, and its conduction-band bottom 0.05 eV above r²SCAN's, whose gap is 4.67 eV with the supercell's settings. Unless it is said below, a deep level stays put while those edges move, so its depth changes by that edge's shift.", "With r²SCAN, VASP also relaxed the states that are stable or nearly so in a larger supercell, of 128 atoms whose images lie 11.9 Å apart, and corrected them likewise. That changed their energies by −0.01 eV at 0, −0.02 eV at 0 with the hole trapped and −0.04 eV at −1. The results include those changes, while the structures are the first cell's. Any other charge takes the change of the nearest one that was repeated without a trapped carrier. Counting from the valence-band top, the first cell alone gave (0/−1) at 1.47 eV.", "At the level (0/−1) the hole is localised on and around one N (one with 3 Al and 1 Zn neighbours). Its energy is taken from the orbital that it empties, in the distorted cell with that orbital filled, since r²SCAN would spread it out, and moves with the valence-band top from r²SCAN to HSE06. It isn't clear whether one of its orbitals shifts with a band edge from r²SCAN to HSE06, which leaves its donor level unsettled.", "At a charge of −1, it has 4 N at 2.00 to 2.03 Å, where Sc had 4 N at 2.02 to 2.07 Å. At a charge of 0 the defect has the localised hole. 42% of its orbital is on one N, with 20% on one Zn and 13% in all on two more N nearby. The first N's 3 bonds to Al, of 1.86 Å, lengthen by 0.05 Å, and its bond to Zn, of 2.03 Å, lengthens by 0.06 Å.", "At a charge of +3 it or the atoms near it can rearrange, but the best such structure that was found misses being stable by 0.33 eV where it comes nearest: it has 4 N at 1.85 to 2.16 Å, where Sc had 4 N at 2.02 to 2.07 Å, and lies 0.4 Å off the site, and 2 N atoms have moved 1.1 Å off their sites, and two N have formed a bond of 1.35 Å.", "These energies put the crystal 84 meV per atom above its competing phases of other formulas, so it is taken as level with them, which narrows the chemical potentials' range or fixes them.", "At a charge of 0 the defect can capture an electron from the conduction-band bottom, which frees 3.89 eV. The atoms then move, by 1.0 amu^½ Å in mass-weighted distance, and give 0.58 eV to phonons, so the emission peaks at 3.31 eV. That relaxation includes its change of +0.07 eV from the first supercell to the larger one in r²SCAN. Of the first supercell's 0.51 eV, 0.22 eV is the correction for the cell's size, mostly for the ions' polarisation beyond it. The motion and its forces are only those within the cell. By the forces that set off that motion, the phonons' mean energy is 75 meV, and so the Huang–Rhys factor is 7.7. That makes the band 0.49 eV wide at half its height in the cold, and 0.52 eV at 300 K. The two states' parabolas cross 4.7 eV up, which is the classical barrier to capture without light. Any error in HSE06's gap passes into these energies. Stiff modes rule the phonons' mean energy, so the Huang–Rhys factor is a lower bound. In our tests of an earlier version of this method in GaN, emission peaks were 0.15 to 0.9 eV too low, or 4 to 26% of its gap.", "By this method a hole also traps itself in the perfect crystal, by 0.40 eV, so no more than the rest of its depth binds it to the defect.", "These numbers aren't settled, and are only for information. With the Fermi level at the valence-band top, the formation energy came out at 1.79 eV at a charge of +1.", "With the Fermi level at the valence-band top, the formation energy is 14.95 eV at a charge of −3. By these runs that charge is never stable, and in a larger cell the defect may not keep it.", "N₂ is taken as no richer than at 1000 K and 1 bar, and all else is at 0 K. With the Fermi level less than 2.67 eV below the conduction-band bottom its energy is below zero, so it would form until it had pushed the Fermi level back. No growth is in equilibrium with so unstable a crystal. ", "The size correction reaches 1.6 eV in the first supercell, so the energy at a charge of +3 is less sure. HSE06 often makes so wide a gap too narrow, by a few tenths of an eV or, in the widest, by over 2 eV, so levels may lie further from one edge or both than is given, and one just inside the true gap may be missed. The edges' error also passes into the formation energies of charged states, and of those with a shallow or localised carrier.", "The chemical potentials rest on energies at 0 K in r²SCAN, by our DFT code, of the elements, the host and any competing phases, each relaxed within its symmetry and searched for lower magnetic states in small cells. Those phases were picked from lists of known and predicted crystals by earlier calculations and learned potentials' estimates, so one may have been missed. Unmeasured cells that seem to be only the host with a little of the guest weren't counted."], "on HSE06": ["Our DFT code then relaxed the perfect cell and nine of the defect's structures in HSE06, on the same lattice. The perfect cell's atoms moved by up to 0.01 Å, which gained 0.01 eV, and the defect's structures were given the same moves beforehand. The valence-band top and the gap of 5.35 eV are HSE06's by our DFT code for the crystal's own cell, whose atoms were relaxed likewise, but on a k-mesh and with its symmetry kept. That hardly changed the gap.", "A charge of +1 isn't counted, since its last carriers may belong to the host, and stay near the defect only in so small a cell. But it may be a real state of the defect.", "At each structure's end our DFT code searched for a lower electronic state, with the net spin free. The atoms were held in that search, so it can miss a state that is lower only once they have moved. For the states that count it found none more than 0.03 eV lower.", "With r²SCAN, VASP also relaxed the states that are stable or nearly so in a larger supercell, of 128 atoms whose images lie 11.9 Å apart, and corrected them likewise. That changed their energies by −0.02 eV at 0 and −0.04 eV at −1. HSE06 wasn't run in that cell, and its energies at those charges are given the same changes. Any other charge takes the change of the nearest one that was repeated without a trapped carrier. Where its own hole is spread and not trapped, that state takes the change of the one without it.", "As the Fermi level rises through the gap, the defect's charge seems to go from +1 to 0, then −1. (+1/0) isn't settled, and came out 0.40 eV above the valence-band top and 4.95 eV below the conduction-band bottom. (0/−1) lies 1.10 eV above the valence-band top and 4.24 eV below the conduction-band bottom.", "Counting from the valence-band top, the study from r²SCAN's energies, in the same gap, has (0/−1) at 1.45 eV. That study's energy at a charge of 0 isn't plain r²SCAN's, whose self-interaction tends to spread a carrier. The trapped hole's energy is taken from its orbital, as calculated in the same structure without that carrier.", "At a charge of −1, it has 4 N at 2.00 to 2.02 Å, where Sc had 4 N at 2.02 to 2.06 Å. At a charge of 0, with one unpaired electron and 53% of the atoms' spin on one N, it has 4 N at 1.96 to 2.19 Å, where Sc had 4 N at 2.02 to 2.06 Å. At a charge of +1, with two unpaired electrons and 63% of the atoms' spin on three N, it has 4 N at 1.90 to 2.07 Å, where Sc had 4 N at 2.02 to 2.06 Å.", "At a charge of +3 it can rearrange, but the best such structure that was found misses being stable by 0.43 eV where it comes nearest: it has 4 N at 1.84 to 2.21 Å, where Sc had 4 N at 2.02 to 2.06 Å, and lies 0.5 Å off the site, and 2 N atoms have moved 1.2 Å off their sites, and two N have formed a bond of 1.28 Å.", "The defect's own relaxation in HSE06 gained 0.11 eV at +3, 0.02 eV at +2, 0.04 eV at +1, 0.03 eV at 0, 0.00 eV at −1, 0.02 eV at −2 and 0.02 eV at −3. With self-interaction taken out, the study in r²SCAN traps a hole 1.45 eV from the valence-band top, at a charge of 0. Methods can differ by half an eV or more on such a carrier, even on one structure.", "At a charge of 0 the defect can capture an electron from the conduction-band bottom, which frees 4.24 eV. The atoms then move, by 1.3 amu^½ Å in mass-weighted distance, and give 0.68 eV to phonons, so the emission peaks at 3.57 eV. Of that relaxation, 0.22 eV is the correction for the cell's size, mostly for the ions' polarisation beyond it. The motion and its forces are only those within the cell. By the forces that set off that motion, the phonons' mean energy is 72 meV, and so the Huang–Rhys factor is 9.4. That makes the band 0.52 eV wide at half its height in the cold, and 0.55 eV at 300 K. The two states' parabolas cross 4.7 eV up, which is the classical barrier to capture without light. Any error in HSE06's gap passes into these energies. Stiff modes rule the phonons' mean energy, so the Huang–Rhys factor is a lower bound. This hybrid's light, as it's calculated here, wasn't checked against measurement.", "HSE06 often makes so wide a gap too narrow, by a few tenths of an eV or, in the widest, by over 2 eV, so levels may lie further from one edge or both than is given, and one just inside the true gap may be missed.", "The search can miss holes that are trapped on separate anions, and the hybrid was given a further start for them only where its notes say so, on one choice of atoms. So a state with several holes may lie lower than any here, by some tenths of an eV or more, which would move or add levels on the valence band's side."], "on DD-RSH-CAM": ["Our DFT code then relaxed the perfect cell and nine of the defect's structures in DD-RSH-CAM, on the same lattice. The perfect cell's atoms moved by up to 0.01 Å, which gained 0.01 eV, and the defect's structures were given the same moves beforehand. The valence-band top and the gap of 6.00 eV are DD-RSH-CAM's by our DFT code for the crystal's own cell, whose atoms were relaxed likewise, but on a k-mesh and with its symmetry kept. That hardly changed the gap. DD-RSH-CAM's share of exact exchange falls from 100% at short range to 22% at long range, which is the inverse of the crystal's electronic permittivity, and is half way between at 0.3 Å.", "A charge of +1 or +3 isn't counted, since its last carriers may belong to the host, and stay near the defect only in so small a cell. But it may be a real state of the defect.", "At each structure's end our DFT code searched for a lower electronic state, with the net spin free. The atoms were held in that search, so it can miss a state that is lower only once they have moved. For the states that count it found none more than 0.03 eV lower.", "With r²SCAN, VASP also relaxed the states that are stable or nearly so in a larger supercell, of 128 atoms whose images lie 11.9 Å apart, and corrected them likewise. That changed their energies by −0.02 eV at 0 and −0.04 eV at −1. DD-RSH-CAM wasn't run in that cell, and its energies at those charges are given the same changes. Any other charge takes the change of the nearest one that was repeated without a trapped carrier. Where its own hole is spread and not trapped, that state takes the change of the one without it.", "As the Fermi level rises through the gap, the defect's charge seems to go from +3 to +1, then 0, then −1. (+3/+1) isn't settled, and came out 0.33 eV above the valence-band top and 5.68 eV below the conduction-band bottom. It takes more than one electron at once (negative U), and there the charge +2 lies 0.23 eV higher. (+1/0) isn't settled, and came out 0.84 eV above the valence-band top and 5.16 eV below the conduction-band bottom. (0/−1) lies 1.66 eV above the valence-band top and 4.35 eV below the conduction-band bottom.", "Counting from the valence-band top, the study from r²SCAN's energies, in HSE06's gap of 5.3 eV, has (0/−1) at 1.45 eV. That puts (0/−1) 3.89 eV below HSE06's conduction-band bottom. That study's energy at a charge of 0 isn't plain r²SCAN's, whose self-interaction tends to spread a carrier. The trapped hole's energy is taken from its orbital, as calculated in the same structure without that carrier.", "At a charge of −1, it has 4 N at 2.01 to 2.04 Å, where Sc had 4 N at 2.02 to 2.06 Å. At a charge of 0, with one unpaired electron and 62% of the atoms' spin on one N, it has 4 N at 1.95 to 2.28 Å, where Sc had 4 N at 2.02 to 2.06 Å. At a charge of +1, with two unpaired electrons and 70% of the atoms' spin on three N, it has 4 N at 1.91 to 2.12 Å, where Sc had 4 N at 2.02 to 2.06 Å. At a charge of +3, it has 4 N at 1.85 to 2.22 Å, where Sc had 4 N at 2.02 to 2.06 Å, and lies 0.5 Å off the site, and 2 N atoms have moved 1.2 Å off their sites, and two N have formed a bond of 1.26 Å.", "The defect's own relaxation in DD-RSH-CAM gained 0.20 eV at +3, 0.05 eV at +2, 0.11 eV at +1, 0.14 eV at 0, 0.01 eV at −1, 0.03 eV at −2 and 0.03 eV at −3. With self-interaction taken out, the study in r²SCAN traps a hole 1.45 eV from the valence-band top, at a charge of 0. Methods can differ by half an eV or more on such a carrier, even on one structure.", "At a charge of 0 the defect can capture an electron from the conduction-band bottom, which frees 4.35 eV. The atoms then move, by 1.7 amu^½ Å in mass-weighted distance, and give 0.84 eV to phonons, so the emission peaks at 3.50 eV. Of that relaxation, 0.22 eV is the correction for the cell's size, mostly for the ions' polarisation beyond it. The motion and its forces are only those within the cell. By the forces that set off that motion, the phonons' mean energy is 69 meV, and so the Huang–Rhys factor is 12. That makes the band 0.57 eV wide at half its height in the cold, and 0.61 eV at 300 K. The two states' parabolas cross 3.6 eV up, which is the classical barrier to capture without light. Any error in DD-RSH-CAM's gap passes into these energies. Stiff modes rule the phonons' mean energy, so the Huang–Rhys factor is a lower bound. This hybrid's light, as it's calculated here, wasn't checked against measurement.", "The search can miss holes that are trapped on separate anions, and the hybrid was given a further start for them only where its notes say so, on one choice of atoms. So a state with several holes may lie lower than any here, by some tenths of an eV or more, which would move or add levels on the valence band's side.", "This Zn has no valence electron left to give once the defect's charge is −1, so at +3 the further holes are on the host's atoms."]}, "run_times": ["HSE06 single point, with a search for lower states, in our DFT code, 2 runs (64 atoms): 113 to 134 s each on 8 vCPUs (AMD EPYC, Intel Xeon).", "HSE06 relaxation, with a search for lower states, in our DFT code, 10 runs (64 atoms): 65 to 965 s each on 8 vCPUs (AMD EPYC, Intel Xeon).", "HSE06 band edges of the host in our DFT code (16 atoms): 15 s on 16 vCPUs (AMD EPYC).", "HSE06 relaxation of the host's own cell in our DFT code (16 atoms): 73 s on 8 vCPUs (Intel Xeon).", "HSE06 band edges of the host in our DFT code (16 atoms): 43 s on 8 vCPUs (AMD EPYC).", "DD-RSH-CAM single point, with a search for lower states, in our DFT code, 2 runs (64 atoms): 180 to 198 s each on 8 vCPUs (AMD EPYC, Intel Xeon).", "DD-RSH-CAM relaxation, with a search for lower states, in our DFT code, 10 runs (64 atoms): 95 to 1,678 s each on 8 vCPUs (AMD EPYC, Intel Xeon).", "DD-RSH-CAM band edges of the host in our DFT code (16 atoms): 23 s on 16 vCPUs (AMD EPYC).", "DD-RSH-CAM relaxation of the host's own cell in our DFT code (16 atoms): 127 s on 8 vCPUs (Intel Xeon).", "DD-RSH-CAM band edges of the host in our DFT code (16 atoms): 192 s on 8 vCPUs (Intel Xeon).", "HSE06 single point of a reference in our DFT code, 2 runs (2 atoms): 32 to 49 s each on 8 vCPUs (AMD EPYC).", "r²SCAN single point, with a search for lower states, in our DFT code, 3 runs (64 atoms): 20 to 60 s each on 8 vCPUs (AMD EPYC, Intel Xeon).", "r²SCAN single point of a reference in our DFT code, 2 runs (2 atoms): 8 s each on 8 vCPUs (AMD EPYC)."]}